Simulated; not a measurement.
{"formula": "Zr3Ni3Bi4", "space_group": "I-43d", "property": "band gap under pressure", "method": {"name": "r²SCAN, from cells of slightly less and more volume with the shape and atoms relaxed, at 0 K", "program": "dft", "known_error": "In our tests of r²SCAN on nine mostly stiff crystals without moments, the gap's dE/d ln V was on average 1.0 eV from the measured one and its dE/dP 7 meV per GPa, though a soft crystal's error per GPa can be many times that."}, "notes": ["The slopes leave out spin–orbit coupling, which can change them.", "The remaining notes are on the crystal's structure and ground state.", "Without spin–orbit coupling, the gap in r²SCAN of a compound of Pb, Bi or Po can be far wider than the real one, as it is in PbTe and Bi₂Te₃.", "With spin–orbit coupling a gap in r²SCAN is usually too narrow, so it needn't be nearer the real one than the gap without."], "caution": "Some of these results are doubtful; see the notes after them.", "structure": {"cell": {"a": 9.31}, "sites": [["Zr", "12a", 0.375, 0, 0.25], ["Ni", "12b", 0.875, 0, 0.25], ["Bi", "16c", 0.0837, 0.0837, 0.0837]], "relaxed_in": "r²SCAN", "starting_structure": "a calculated one from the Open Quantum Materials Database"}, "values": {"gap_slope_with_pressure_meV_per_GPa": 2.6, "gap_slope_with_log_volume_eV": -0.29, "least_direct_gap_slope_with_log_volume_eV": -1.18, "hydrostatic_bulk_modulus_GPa": 113}, "ground_state": {"method": "r²SCAN", "program": "dft", "energy_above_hull_meV_per_atom": 65, "band_gap_eV": 0.57, "band_gap_with_spin_orbit_eV": 0.45, "magnetic_order": "none"}, "notes_on_the_results": {"notes": ["With 2% less and more volume (steps of 0.02 in ln V), and the shape and atoms relaxed, the pressure changes by +2.37 and −2.17 GPa, which is a bulk modulus of 113 GPa.", "The r²SCAN gap changes by +5 meV when squeezed and by −6 meV when stretched, so dE/d ln V is −0.29 eV and dE/dP is 2.6 meV per GPa.", "The least direct gap changes by +23 meV when squeezed and by −24 meV when stretched, so its dE/d ln V is −1.18 eV and its dE/dP is 10.4 meV per GPa.", "A slope of under 1 eV in the volume is within the method's error, so even its sign is unsure.", "The remaining notes are on the crystal's structure and ground state.", "The ground state's band edges weren't searched for again with spin–orbit coupling, so its gap with that may be too wide."]}, "run_times": {"this_property": ["r²SCAN relaxation in a fixed cell, 3 runs (20 atoms, 5×5×5 k-mesh): from 11 s (1 step) to 16 s (2 steps) on 16 vCPUs (AMD EPYC), summing to 39 s.", "r²SCAN single point with band energies, 3 runs (20 atoms, 4×4×4 k-mesh, bands at 10 k-points): 24 to 28 s each on 4 vCPUs (AMD EPYC), summing to 80 s.", "Together these used 16 vCPU-minutes."]}}